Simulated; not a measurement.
{"step": "a step that breaks C15–H281 and Si28–H281 and forms C15–Si28 and O266–H281, which the search gave in place of Si–H–C → Si–C + H on a nearby anion, in a cell of charge +1", "site": "a vacancy of O", "place": "0.6 Å into the amorphous SiO₂ from interface 2, the C face, (000-1), of 4H-SiC under SiO₂", "stack": "SiO₂ on the polar faces of 4H-SiC (model 3)", "model": "The clean cell has 280 atoms and is 11.1 × 11.1 Å in the plane. It repeats 15 Å of 4H-SiC and 12 Å of amorphous SiO₂, with no vacuum. In the plane the 4H-SiC has r²SCAN's lattice constant (a = 3.078 Å). The film is one small, fully bonded network of about 2.2 g/cm³, which stands in for the glass. Interface 1 has 11 Si–O bonds to the film, with one C adatom on a hollow between three Si (the H3 site). Interface 2 has six C–Si and three C–O bonds to the film. The cell is one of 48 networks that were annealed by switching bonds under a model of springs, with eight H atoms on chosen sorts of site. The learned potential PET-MAD relaxed the lowest, and r²SCAN chose among eight for a low energy, a clean gap, a small field in the channel and a usual density. The cell was aged until 47 anneals and pushes with PET-MAD proposed nothing that r²SCAN put 0.01 eV lower. r²SCAN then relaxed its atoms and its period. A real interface has many local structures, and this is only one.", "method": "Plane-wave PAW DFT in our DFT code, with waves that fade out about a cutoff of 510 eV and end at 561, the one k-point (¼, ¼, ¼) and 0.01 eV of Gaussian smearing. A model of springs sketched routes for this step, with its possible partners and the sides from which they meet. PET-MAD and another learned potential followed those, and proposed 8 routes. The meta-GGA r²SCAN took a single point at each one's top, and relaxed the ends of each, with all atoms free in a fixed lattice. It ran a climbing-image nudged elastic band of five inner images on 2 of them, and the one with about the lowest top is given, with a preference for the named bonds and for low ends. The values in the screened hybrid HSE06 and the double range-separated hybrid HISS are single points on r²SCAN's structures. A charge's periodic images are removed by this study's own solution of Komsa and Pasquarello's model for layered dielectrics. A band edge is the bulk's in the same functional, lined up by the potential in its layer. Every functional's start, top and end were solved with a search for lower electronic states. This is one step at one site of one model, and another mechanism can be lower. The energies have no vibrations, tunnelling or temperature.", "known_errors": "Against 10 measured activation energies of H₂'s reaction with dangling bonds and of the H's loss, with zero-point terms, HSE06 was 0.35 eV off on average (16% of their size). That missed our marks, but beat predicting no change between like cases. The others' mean misses were: HISS 0.36 eV (17%), r²SCAN 0.39 eV (18%). At the Si and Ge of a channel, its barriers counted from H₂ in the gas were on average 0.33 eV too low (21%), and its energies to free an H atom 0.48 eV too high (18%). Some of the measured barriers count from H₂ dissolved in the oxide, which could move that first error by 0.1 eV (6%) either way. Those are all in Si, SiGe, SiC or SiO₂, and no other material's, passivant's or step's energy was checked. In 162 cases drawn at random, a wider search from another seed found a top over 0.1 eV lower in r²SCAN for 11, by up to 1.05 eV (65% of its barrier). In 124 cases, VASP's r²SCAN barrier on the same structures differed by 0.01 eV on average (0.9%).", "notes": ["The path was begun for the named step, so a more direct one between these ends can be much lower.", "In r²SCAN the step between the relaxed ends differs from its name, as Si201–H281 is parted at both ends and C15–Si201 is bonded at both ends.", "HSE06 gave no path of its own. Its start relaxed to quite another structure. The hybrids' values are single points on r²SCAN's path.", "In r²SCAN another route's start, with the reactants placed otherwise, lies 0.32 eV under this one's, so the barrier from there is that much higher.", "In r²SCAN another route's end, with the products placed otherwise, lies 0.50 eV under this one's, so the barrier from there is that much higher."], "conventions": "The reaction energy is the end's less the start's. Each is this route's own local minimum, with the reactants or the products side by side, and their lowest form can lie well under it. Atoms keep their numbers in the clean stack, but for added ones and the site's own H, which follow those, and z runs across the layers. Each near atom is given in one periodic image, so a bond may cross the cell's edge. An IAO charge is an atom's charge in our DFT code's intrinsic atomic orbitals. This thin cell's gap is wider than the bulk's, so it can hold a carrier on atoms that it would leave in a thick layer.", "bonds_in_r²SCAN": {"broken": ["C15–H281", "Si28–H281"], "formed": ["C15–Si28", "O266–H281"]}, "barrier_eV": {"HSE06": 0.65, "HISS": 0.77, "r²SCAN": 0.65}, "reverse_barrier_eV": {"HSE06": 1.1, "HISS": 1.19, "r²SCAN": 1.02}, "reaction_energy_eV": {"HSE06": -0.45, "HISS": -0.42, "r²SCAN": -0.37}, "agreement_of_the_functionals": {"spread_of_the_barrier": "0.12 eV, or 18% of HSE06's barrier", "all_give_the_reaction_energy_one_sign": true}, "paths": {"r²SCAN": {"distance_along_it_angstrom": [0.0, 0.95, 1.53, 2.17, 2.79, 3.29, 3.85], "uncorrected_energy_eV": [0.0, 0.65, 0.08, -0.12, -0.28, -0.18, -0.42], "lengths_angstrom": {"C15–Si28": [2.54, 2.0, 1.92, 1.91, 1.89, 1.92, 1.94], "C15–H281": [1.12, 1.5, 2.06, 2.3, 2.62, 2.66, 2.78], "Si28–H281": [1.72, 1.63, 1.76, 1.86, 1.93, 2.15, 2.47], "Si201–H281": [2.19, 2.34, 2.54, 2.42, 2.54, 2.38, 2.25], "O266–H281": [2.48, 2.42, 2.29, 1.85, 1.73, 1.32, 1.01]}}}, "hydrogen's_vibrations_in_r²SCAN": {"moving_atoms_with_all_others_held": ["H281"], "harmonic_modes_per_cm": {"start": [662, 1125, 2713], "top": ["1344i", 915, 1664], "end": [629, 1299, 2810]}, "zero_point_energy_to_add_eV": {"barrier": {"H": -0.119, "D": -0.084}, "reverse_barrier": {"H": -0.134, "D": -0.095}, "reaction_energy": {"H": 0.015, "D": 0.01}}}, "rates": {"about": "Estimates as (kT/h) exp(−barrier/kT), with any zero-point term above, and with no entropy or tunnelling. They are for atoms that already lie as at that end, so the supply of a reactant isn't in them. A barrier under 0.15 eV has none, nor has a path with no top between its ends, or an end that is held or that lies over a dip. The isotope ratio is from the harmonic partition functions of the modes above. An error of 0.1 eV is a factor of 18 at 125 °C, and of 6 at 400 °C.", "forward at 125 °C": {"log10_per_second": {"HSE06": 6.2, "HISS": 4.7, "r²SCAN": 6.2}, "spread_in_decades": 1.5, "rate_over_that_with_D_for_every_moving_H": 3.0}, "forward at 400 °C": {"log10_per_second": {"HSE06": 9.2, "HISS": 8.3, "r²SCAN": 9.2}, "spread_in_decades": 0.9, "rate_over_that_with_D_for_every_moving_H": 2.0}, "reverse at 125 °C": {"log10_per_second": {"HSE06": 0.7, "HISS": -0.4, "r²SCAN": 1.7}, "spread_in_decades": 2.1, "rate_over_that_with_D_for_every_moving_H": 3.3}, "reverse at 400 °C": {"log10_per_second": {"HSE06": 5.9, "HISS": 5.2, "r²SCAN": 6.5}, "spread_in_decades": 1.3, "rate_over_that_with_D_for_every_moving_H": 2.2}}, "electrons_in_HSE06": {"gap of 4H-SiC, eV": 3.13, "start": {"iao_charges": {"H281": 0.16, "C15": -0.95, "Si201": 1.66, "O266": -0.93}, "localised orbitals over the valence edge of 4H-SiC": [{"eV": 2.96, "spin": "both", "filling": 0.0, "largest_shares": {"Si28": 0.18, "C15": 0.05, "Si56": 0.05, "C43": 0.04}}]}, "top": {"iao_charges": {"H281": 0.29, "C15": -1.05, "Si201": 1.65, "O266": -0.93}}, "end": {"iao_charges": {"H281": 0.39, "C15": -1.07, "Si201": 1.62, "O266": -0.74}}}, "ends_in_r²SCAN": {"start": [{"atom": "H281", "bonds_angstrom": {"C15": 1.115, "Si28": 1.72}, "bond_angles_degrees": [125.6]}, {"atom": "C15", "bonds_angstrom": {"H281": 1.115, "Si30": 1.907, "Si201": 1.948, "Si29": 1.966}, "bond_angles_degrees": [86.8, 87.9, 108.6, 120.3, 121.3, 127.5]}, {"atom": "Si201", "bonds_angstrom": {"O266": 1.606, "O245": 1.611, "O237": 1.625, "C15": 1.948}, "bond_angles_degrees": [98.0, 102.1, 105.4, 110.6, 117.9, 121.8]}, {"atom": "O266", "bonds_angstrom": {"Si201": 1.606, "Si207": 1.621}, "bond_angles_degrees": [135.9]}], "end": [{"atom": "H281", "bonds_angstrom": {"O266": 1.006}}, {"atom": "C15", "bonds_angstrom": {"Si201": 1.877, "Si30": 1.908, "Si28": 1.94, "Si29": 1.952}, "bond_angles_degrees": [104.3, 106.3, 107.3, 109.2, 114.5, 114.6]}, {"atom": "Si201", "bonds_angstrom": {"O245": 1.603, "O237": 1.63, "O266": 1.722, "C15": 1.877}, "bond_angles_degrees": [91.5, 100.7, 106.9, 109.6, 115.5, 127.8]}, {"atom": "O266", "bonds_angstrom": {"H281": 1.006, "Si201": 1.722, "Si207": 1.726}, "bond_angles_degrees": [106.8, 107.8, 138.0]}]}, "near_atoms_in_r²SCAN_angstrom": {"start": {"H281": [-0.38, 0.54, 0.02], "C14": [0.05, -1.57, 0.29], "C15": [-0.62, 1.62, -0.13], "Si28": [-1.32, -0.57, 0.94], "H188": [0.02, -1.56, -0.79], "Si18": [1.77, -1.03, 0.83], "Si30": [1.05, 2.03, 0.7], "Si201": [-0.73, 1.21, -2.04], "C4": [2.21, 0.68, 0.19], "O266": [-0.34, -0.33, -2.31], "H185": [2.26, 0.63, -0.91], "C43": [-1.23, -0.29, 2.72], "C10": [-2.96, -0.8, 0.22], "H186": [-2.87, -0.83, -0.87], "Si29": [-2.03, 2.67, 0.74], "O237": [0.28, 1.89, -3.12], "O245": [-2.31, 1.31, -2.31], "O228": [-1.5, -2.51, -2.36], "Si207": [-0.8, -1.47, -3.36], "C1": [1.52, 3.73, 0.14], "Si202": [-3.57, 2.16, -1.72], "O256": [0.54, -2.1, -3.95], "C6": [-1.63, 4.4, 0.12], "Si200": [0.63, 3.44, -3.37], "O251": [-0.43, 4.14, -2.39], "O268": [-1.82, -0.97, -4.49], "Si215": [-1.84, 4.52, -1.73]}, "top, those over 0.1 Å from the start": {"H281": [0.0, 0.0, 0.0], "C14": [0.07, -1.46, 0.25], "C15": [-0.66, 1.35, 0.0], "Si28": [-1.34, -0.32, 0.87], "Si201": [-0.72, 1.12, -1.93], "O237": [0.35, 1.88, -2.88], "O256": [0.46, -2.23, -3.97]}, "end, those over 0.1 Å from the start": {"H281": [-0.21, -0.89, -1.41], "C15": [-0.71, 1.44, 0.03], "Si28": [-1.21, -0.29, 0.77], "H188": [0.3, -1.92, -0.77], "Si30": [0.99, 1.95, 0.73], "Si201": [-0.76, 1.24, -1.84], "O237": [0.31, 1.81, -2.93], "Si207": [-0.87, -1.55, -3.44]}}, "other_routes_in_r²SCAN": ["Its top lies 0.18 eV over the given one's, and in it Si201–H281 doesn't change as named and C15–Si201 doesn't change as named."], "run_times": ["r²SCAN relaxation in our DFT code (280 atoms): 40 s on 16 vCPUs (AMD EPYC).", "r²SCAN single point with a search for lower states in our DFT code, 4 runs (280 atoms): 90 to 216 s each on 16 vCPUs (AMD EPYC, Intel Xeon).", "sketches of the reaction's routes from a model of springs: 4 s on 2 vCPUs (AMD EPYC).", "searches for saddles and their ends with a learned potential, and not DFT (280 atoms): 59 s on one shared H100.", "r²SCAN single point in our DFT code, 8 runs (280 atoms): 37 to 144 s each on 16 vCPUs (AMD EPYC, Intel Xeon).", "r²SCAN relaxation of a reaction's end in our DFT code, 14 runs (280 atoms): 58 to 205 s each on 16 vCPUs (AMD EPYC, Intel Xeon).", "search of the reaction's routes with the learned potential PET-MAD (280 atoms): 1,056 s on 16 vCPUs (AMD EPYC).", "r²SCAN elastic band in our DFT code, 2 runs (280 atoms): 577 to 1,047 s each on 16 vCPUs (AMD EPYC, Intel Xeon).", "HSE06 relaxation in our DFT code (280 atoms): 263 s on 16 vCPUs (AMD EPYC).", "HSE06 single point with a search for lower states in our DFT code (280 atoms): 31 s on one H200.", "HSE06 relaxation of a reaction's end in our DFT code, 2 runs (280 atoms): 207 to 216 s each on 16 vCPUs (AMD EPYC).", "HSE06 single point with a search for lower states in our DFT code, 4 runs (280 atoms): 539 to 744 s each on 32 vCPUs (AMD EPYC).", "HISS single point with a search for lower states in our DFT code, 4 runs (280 atoms): 459 to 2,187 s each on 32 vCPUs (AMD EPYC, Intel Xeon).", "r²SCAN displacements of hydrogen in our DFT code, 3 runs (280 atoms): 131 to 424 s each on 16 vCPUs (AMD EPYC, Intel Xeon)."]}